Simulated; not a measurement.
{"formula": "KBaFeO3", "space_group": "Cmce", "property": "refractive index and optical absorption", "method": {"name": "r²SCAN+U by independent particles, moved to HSE06's gap, without excitons, local fields, phonons or spin–orbit coupling", "program": "dft", "known_error": "We have no test on magnets, and in our tests on 54 other crystals with direct gaps over 1.2 eV, it missed the refractive index measured below the gap by 3% on average."}, "notes": ["In a magnet one shift for all transitions is crude, and those within an ion's own shell, which colour many such crystals, are missing.", "The onsets share the error of HSE06's gap. In our tests on 44 magnetic insulators of 3d metals, HSE06 missed the measured gap, mostly an edge of absorption, by 0.7 eV on average, and was usually too wide.", "The remaining notes are on the crystal's structure and ground state.", "In our tests on oxides, the gap in r²SCAN with a U missed measured ones by 0.5 eV on average, and was about as often too wide as too narrow.", "r²SCAN+U can choose the wrong magnetic order, or give one to a crystal that really has none."], "structure": {"cell": {"a": 5.813, "b": 11.56, "c": 12.803}, "sites": [["K", "8f", 0, 0.0479, 0.1416], ["Ba", "8f", 0, 0.1434, 0.5808], ["Fe", "8f", 0, 0.2304, 0.3365], ["O", "8e", 0.25, 0.2685, 0.25], ["O", "8f", 0, 0.0753, 0.3764], ["O", "8f", 0, 0.1703, 0.9511]], "relaxed_in": "r²SCAN+U (U = 2.5 eV on Fe)", "starting_structure": "a measured one from the Crystallography Open Database"}, "values": {"refractive_index_at_long_wavelengths": 1.83, "electronic_permittivity": 3.36, "refractive_index_at_589_nm": 1.88, "refractive_index_at_589_nm_by_polarisation": {"along a": 1.85, "along b": 1.89, "along c": 1.89}, "birefringence_at_long_wavelengths": 0.041, "birefringence_at_589_nm": 0.046, "abbe_number": 27, "onset_of_direct_absorption_at_1_per_μm_eV": 4.47, "onset_above_band_gap_eV": 0.02, "onset_of_direct_absorption_at_10_per_μm_eV": 4.87, "direct_absorption_at_589_nm_per_μm": 0, "efficiency_of_an_ideal_solar_cell_0.5_μm_thick_by_direct_absorption_percent": 0.0}, "ground_state": {"method": "r²SCAN+U", "program": "dft", "energy_above_hull_meV_per_atom": 0, "magnetic_order": "antiferromagnetic"}, "notes_on_the_results": {"notes": ["Every transition is moved up by 1.11 eV, which makes the least direct gap 4.46 eV, as in HSE06. That is also its band gap, to within 0.02 eV.", "The transition across r²SCAN+U's least direct gap is weak: its Kane energy 2|p|²/m is 0.05 eV, as a mean over polarisations (0.00 along a, 0.01 along b and 0.15 along c). That is summed over the 2 transitions within about 0.03 eV of the lowest. The first transition at that point whose mean Kane energy is 1 eV or more lies 0.92 eV higher.", "The polarisations' onsets lie close together: their spread, from where one reaches 1 per μm to where all do, is 0.08 eV.", "Up to 11 eV, the mean ε₂, smoothed, has peaks of 3.5 at 5.5 eV, 3.6 at 7.5 eV and 3.3 at 9.4 eV."]}, "run_times": {"this_property": ["HSE06 single point with band energies (48 atoms, 8 k-points, bands at 7 k-points, spin-polarised): 2.1 min on 32 vCPUs (AMD EPYC).", "r²SCAN+U single point with independent-particle optics, 2 runs (48 atoms, 60 k-points, spin-polarised): 3.1 min (1 k-point for the optics, 162 empty bands) and 86 min (250 empty bands) on 16 vCPUs (AMD EPYC).", "Together these used 25 vCPU-hours."]}}